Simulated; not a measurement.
{"formula": "KSc(SeO3)2", "space_group": "P6_3mc", "property": "spin–orbit splittings at the band edges", "method": {"name": "r²SCAN with spin–orbit coupling", "program": "dft", "known_error": "In our tests on 11 semiconductors with no atom heavier than tellurium, r²SCAN's split-off energies were typically 5% under the measured ones (in Carrier and Wei, arXiv:cond-mat/0403409), while its gaps are usually too narrow, and its spin splittings have had only one test against measurement (Sakano et al., arXiv:1205.3005)."}, "notes": ["The bands, and so the gap, were made self-consistent with spin–orbit coupling, with no atom moved.", "The remaining notes are on the crystal's structure and ground state.", "The gap in r²SCAN is typically 20 to 30% too narrow, by our tests."], "structure": {"cell": {"a": 5.602, "c": 11.695}, "sites": [["K", "2b", "1/3", "2/3", 0], ["Sc", "2b", "1/3", "2/3", 0.3113], ["Se", "2a", 0, 0, 0.349], ["Se", "2b", "1/3", "2/3", 0.6467], ["O", "6c", 0.1561, 0.8439, 0.4167], ["O", "6c", 0.4908, 0.5092, 0.7095]], "relaxed_in": "r²SCAN", "starting_structure": "a guess, made by putting other elements into another crystal's structure, and relaxing or resizing it with learned potentials"}, "values": {"r²SCAN_gap_without_the_coupling_eV": 4.62, "r²SCAN_gap_with_the_coupling_eV": 4.62, "valence_top_at": "Γ", "conduction_bottom_at": "Γ", "valence_spin_splitting_meV": 0, "valence_spin_splitting_coefficient_α_eV_Å": "under 0.05", "conduction_spin_splitting_meV": 0, "conduction_spin_splitting_coefficient_α_eV_Å": "under 0.05"}, "measured": ["Measured on KSc(SeO3)2 (Pnma): optical gap 5.4 eV (298 K, UV-vis diffuse reflectance)."], "ground_state": {"method": "r²SCAN", "program": "dft", "energy_above_hull_meV_per_atom": 0, "magnetic_order": "none"}, "notes_on_the_results": {"notes": ["Without the coupling, neither edge is a threefold level that lies clear of the other bands, so no split-off energy is given.", "Spins at the valence edge: the band's two branches lie within 1 meV of each other. Near Γ they have no splitting that is linear in k, or one with a coefficient under 0.05 eV Å.", "Spins at the conduction edge: the band's two branches lie within 1 meV of each other. Near Γ they have no splitting that is linear in k, or one with a coefficient under 0.05 eV Å. The fit gives about 0.047, which is too small to be resolved here."]}, "run_times": {"this_property": ["r²SCAN+SOC single point with band energies (20 atoms, 32 k-points, with a search for the band edges over many further k-points): 75 s on 16 vCPUs (Intel Xeon)."]}}